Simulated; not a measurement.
{"reaction": "InCl2(NHiPr) → InHCl2 + HN=CMe2", "what": "β-Hydride elimination from NHiPr in dichloro(isopropylamido)indium, in the gas", "ligands": {"NHiPr": "isopropylamido"}, "about": "Each species is calculated as one uncharged molecule in vacuum, in its lowest form found, whatever its form in a real solid, liquid or vapour. Molecules are chosen to fill series, and some have never been made.", "series": ["β-Hydride elimination from NHiPr in MCl2(NHiPr), in the gas", "β-Hydride elimination from X in InCl2X, in the gas"], "method": {"program": "The DFT code, in Gaussian basis sets, with all electrons and scalar relativity (X2C).", "structures": "Shapes, conformers and spins were searched with the learned potential OrbMol-v2. The lowest few of each spin were then relaxed in PBE0-D3(BJ), which also gave the harmonic vibrations. That used x2c-TZVPPall on C and H, and the energies' basis on other atoms.", "energies": "Single points on those structures, each with a search for lower electronic states, in x2c-TZVPPall (quadruple zeta from K on) with added diffuse functions, and with no counterpoise correction. Open shells are unrestricted, and so is a singlet where that lowers it. Each species has the spin that is lowest in ωB97M-V, which is the main method. ωB97M(2) is a double hybrid.", "CCSD(T)": "On restricted Hartree–Fock orbitals, in x2c-TZVPPall, plus MP2's change on going to x2c-QZVPPall with added diffuse functions. Hf to Hg instead have cc-pwCVTZ-PP and cc-pwCVQZ-PP, with core potentials. The valence is correlated, with any shells just under it, and the rest is frozen. It isn't extrapolated to a complete basis.", "thermal_terms": "An ideal gas at 1 bar, of rigid rotors with PBE0-D3(BJ)'s unscaled harmonic vibrations. The entropy of modes under about 100 cm⁻¹ is damped by Grimme's formula. Only one conformer counts, so entropies and free energies of floppy molecules are rough. All the methods share these terms, and the spin–orbit shift.", "charges_and_bond_orders": "Intrinsic charges and spin populations come from the DFT code's own form of intrinsic atomic orbitals, and bond orders are Wiberg–Mayer indices in similar orbitals.", "spin_orbit_coupling": "Its shift is that of self-consistent two-component PBE0, in a triple-zeta basis with spin–orbit core potentials on heavy atoms. A light degenerate radical has its first-order lowering instead, and a free F, Cl or Br atom has its hydride's shift plus that lowering (an atom's from the DFT code's built-in PBE atom)."}, "check_against_measurements": "This kind of step is unchecked, as the check had no such case. On 16 measured enthalpies of reductive elimination (of H2, CH4, SiH4 or a halogen, mostly from groups 13 and 14), ωB97M-V is off by a mean of 11 kJ/mol (3.7%), and passes the marks that were set beforehand.", "check_of_the_search": "Of 139 random reactions that were searched again, with 2.5 times the effort and other random starts, 0 of 263 species and 2 of 32 saddles came out over 4 kJ/mol lower. The largest fall in a barrier was 41 kJ/mol (13%). The reaction enthalpies moved by a mean of 0.1 kJ/mol (0.04%). That leaves out 1 whose repeat hadn't ended.", "products_less_reactants": {"enthalpy_at_298_K_kJ_per_mol": {"ωB97M-V": 78.4, "PBE0-D3(BJ)": 86.8, "r²SCAN-D4": 81.8, "ωB97M(2)": 85.6, "CCSD(T)": 85.8}, "agreement": "The 5 values agree on its sign. They span 8 kJ/mol, or 11% of ωB97M-V's.", "its_parts_kJ_per_mol": {"ωB97M-V electronic energy": 96.6, "spin–orbit shift": -0.1, "PBE0-D3(BJ) zero-point energy": -19.1, "heating to 298 K": 0.9}, "PBE0-D3(BJ)_entropy_at_298_K_J_per_mol_K": 170, "ωB97M-V_Gibbs_energy_at_1_bar_kJ_per_mol": {"298 K": 28, "500 K": -10, "700 K": -47}, "D3(BJ)_dispersion's_part_of_PBE0's_value_kJ_per_mol": 13.1}, "barrier": {"path": "One step, in the reactant's spin, in which a hydrogen moves from the ligand's β carbon to the centre, through a four-membered ring. No other mechanism was searched, and one may be faster.", "search": "It's the lowest found in 16 tries with the learned potential OrbMol-v2, refined in PBE0-D3(BJ). Only the potential's own saddle, which lies close by, was followed downhill to both sides.", "check_against_measurements": "This reaction counts as unchecked, as the check had too few cases like it. A check on 9 measured activation energies (of β-hydride elimination from alkyls of B, Al and Ga, and of the decay of SiH4, Si2H6 and GeH4) missed its marks, as only 5 gave a saddle in PBE0. With ωB97M-V added for such saddles, 9 of the same cases give one, and ωB97M-V is off by a mean of 10 kJ/mol (6.3%), and most on Si2H6, whose saddle lies under its products. Its changes between like molecules are 83% off, and too few are clear for a verdict.", "from_the_separate_reactants_to_the_saddle_without_tunnelling": {"enthalpy_at_298_K_kJ_per_mol": {"ωB97M-V": 131.9, "PBE0-D3(BJ)": 130.1, "r²SCAN-D4": 119.6, "ωB97M(2)": 134.3, "CCSD(T)": 136.3}, "agreement": "The 5 values agree on its sign. They span 17 kJ/mol, or 13% of ωB97M-V's.", "its_parts_kJ_per_mol": {"ωB97M-V electronic energy": 147.9, "spin–orbit shift": 0.1, "PBE0-D3(BJ) zero-point energy": -14.6, "heating to 298 K": -1.4}, "PBE0-D3(BJ)_entropy_at_298_K_J_per_mol_K": -12, "ωB97M-V_Gibbs_energy_at_1_bar_kJ_per_mol": {"298 K": 136, "500 K": 137, "700 K": 138}, "D3(BJ)_dispersion's_part_of_PBE0's_value_kJ_per_mol": -1.3}, "saddle_in_PBE0-D3(BJ)": {"imaginary_wavenumber_cm⁻¹": 870, "breaking": [{"bond": "C–H", "length_Å": 1.61, "order": 0.35}, {"bond": "In–N", "length_Å": 2.16, "order": 0.52}], "forming": [{"bond": "In–H", "length_Å": 1.898, "order": 0.42}], "moving_hydrogen's_intrinsic_charge_e": -0.16, "centre's_intrinsic_charge_e": 0.98, "atoms_Å": "In 0.000 0.000 0.000; Cl -2.153 -0.489 -0.691; Cl 0.970 2.104 -0.047; C 2.810 -2.102 0.944; C 1.324 -1.922 0.876; C 0.533 -3.147 0.516; N 0.713 -1.061 1.741; H 3.325 -1.144 1.004; H 3.025 -2.668 1.857; H 3.190 -2.666 0.094; H 1.260 -1.285 -0.601; H 0.914 -3.627 -0.383; H -0.525 -2.918 0.392; H 0.625 -3.840 1.359; H 1.398 -0.471 2.202"}}, "rates": {"method": "Transition-state theory for this one path, with no tunnelling or recrossing. It's capped where the step or its reverse would outrun the collisions of hard spheres 5 Å across. It's the forward rate alone, in the high-pressure limit, so a small molecule at a reactor's pressure can be far slower, and a surface far faster. The rates aren't checked against measurements, and an error of 10 kJ/mol changes one 8-fold at 300 °C. The methods share their entropies, whose error can be tenfold too, and isn't in the spread.", "200 °C": {"log10_of_the_rate_per_s": {"ωB97M-V": -2.1, "PBE0-D3(BJ)": -1.9, "r²SCAN-D4": -0.8, "ωB97M(2)": -2.4, "CCSD(T)": -2.6}, "spread_across_methods_in_powers_of_ten": 1.8, "in_ωB97M-V": {"set_by": "the saddle", "ΔH_kJ_per_mol": 132, "log10_of_the_prefactor_of_exp(−ΔH/RT)_per_s": 12.4}}, "300 °C": {"log10_of_the_rate_per_s": {"ωB97M-V": 0.5, "PBE0-D3(BJ)": 0.7, "r²SCAN-D4": 1.7, "ωB97M(2)": 0.3, "CCSD(T)": 0.1}, "spread_across_methods_in_powers_of_ten": 1.5, "in_ωB97M-V": {"set_by": "the saddle", "ΔH_kJ_per_mol": 131, "log10_of_the_prefactor_of_exp(−ΔH/RT)_per_s": 12.5}}, "400 °C": {"log10_of_the_rate_per_s": {"ωB97M-V": 2.4, "PBE0-D3(BJ)": 2.6, "r²SCAN-D4": 3.4, "ωB97M(2)": 2.2, "CCSD(T)": 2.1}, "spread_across_methods_in_powers_of_ten": 1.3, "in_ωB97M-V": {"set_by": "the saddle", "ΔH_kJ_per_mol": 131, "log10_of_the_prefactor_of_exp(−ΔH/RT)_per_s": 12.6}}}, "species": [{"species": "InCl2(NHiPr)", "name": "dichloro(isopropylamido)indium", "formula": "C3H8Cl2InN", "spin": "singlet", "starts_relaxed": {"by the learned potential": 32, "by DFT, until clearly higher": 3}, "in_PBE0-D3(BJ)": {"bonds_to_the_centre": [{"ligand": "Cl", "count": 2, "distances_Å": {"In–Cl": 2.313}, "bond_order": 0.89, "relaxed_force_constant_N_per_m": 210, "ligand's_intrinsic_charge_e": -0.37}, {"ligand": "NHiPr", "count": 1, "distances_Å": {"In–N": 2.005}, "bond_order": 0.95, "relaxed_force_constant_N_per_m": 252, "ligand's_intrinsic_charge_e": -0.27}], "angles_degrees": {"Cl–In–Cl": [115], "Cl–In–N": [117, 128]}, "centre's_charge_e": {"intrinsic": 1.01, "Bader": 1.6}, "dipole_moment_D": 3.66, "highest_filled_level_eV": -7.29, "orbital_gap_eV": 5.32, "zero_point_energy_kJ_per_mol": 294.7, "entropy_at_298_K_J_per_mol_K": 438, "strongest_harmonic_infrared_bands_[cm⁻¹,km/mol]": [[373, 72], [461, 62], [1208, 56], [1302, 41], [3119, 54]], "atoms_Å": "In 0.000 0.000 0.000; Cl 0.681 -0.540 2.144; Cl -2.023 1.125 -0.130; C 3.195 -0.920 -0.831; C 2.130 -1.158 -1.884; C 1.681 -2.612 -1.897; N 1.033 -0.216 -1.704; H 3.538 0.114 -0.854; H 2.808 -1.132 0.171; H 4.052 -1.575 -0.992; H 2.569 -0.929 -2.864; H 2.513 -3.286 -2.116; H 0.904 -2.777 -2.646; H 1.275 -2.889 -0.918; H 0.425 -0.181 -2.512"}}, {"species": "InHCl2", "name": "dichlorohydridoindium", "formula": "HCl2In", "spin": "singlet", "starts_relaxed": {"by the learned potential": 16, "by DFT, until clearly higher": 3}, "in_PBE0-D3(BJ)": {"bonds_to_the_centre": [{"ligand": "H", "count": 1, "distances_Å": {"In–H": 1.695}, "bond_order": 0.89, "relaxed_force_constant_N_per_m": 211, "ligand's_intrinsic_charge_e": -0.16}, {"ligand": "Cl", "count": 2, "distances_Å": {"In–Cl": 2.314}, "bond_order": 0.92, "relaxed_force_constant_N_per_m": 215, "ligand's_intrinsic_charge_e": -0.38}], "angles_degrees": {"Cl–In–Cl": [112], "Cl–In–H": [124]}, "centre's_charge_e": {"intrinsic": 0.91, "Bader": 1.44}, "dipole_moment_D": 2.55, "highest_filled_level_eV": -8.94, "orbital_gap_eV": 6.95, "zero_point_energy_kJ_per_mol": 21.4, "entropy_at_298_K_J_per_mol_K": 312, "strongest_harmonic_infrared_bands_[cm⁻¹,km/mol]": [[360, 161], [378, 42], [465, 40], [1901, 87]], "atoms_Å": "In 0.000 0.000 0.000; H -1.133 -0.720 -1.036; Cl 2.252 -0.532 0.026; Cl -0.516 1.632 1.557"}}, {"species": "HN=CMe2", "name": "2-propanimine", "formula": "C3H7N", "smiles": "CC(C)=N", "spin": "singlet"}], "run_times": ["search over shapes, conformers and spins, with the learned potential OrbMol-v2, 3 runs (4 to 15 atoms): 15 to 112 s each on 4 vCPUs (AMD EPYC).", "PBE0-D3(BJ) relaxations and vibrations, in the DFT code (15 atoms): 273 s on 8 vCPUs (AMD EPYC).", "single points in four functionals, with PBE0's charges and bond orders, in the DFT code, 2 runs (15 atoms): 95 to 154 s each on 8 vCPUs (AMD EPYC).", "PBE0-D3(BJ) relaxations and vibrations, in the DFT code, 2 runs (4 to 11 atoms): 34 to 104 s each on 4 vCPUs (AMD EPYC).", "single points in four functionals, with PBE0's charges and bond orders, in the DFT code, 2 runs (4 to 11 atoms): 56 to 60 s each on 4 vCPUs (AMD EPYC).", "PBE0 single points without and with spin–orbit coupling, in the DFT code, 4 runs (4 to 15 atoms): 6 to 30 s each on 4 vCPUs (AMD EPYC).", "CCSD(T) in a triple-zeta basis, and MP2 in a quadruple-zeta one, in the DFT code, 2 runs (15 atoms): 200 to 289 s each on 16 vCPUs (AMD EPYC).", "CCSD(T) in a triple-zeta basis, and MP2 in a quadruple-zeta one, in the DFT code, 2 runs (4 to 11 atoms): 13 to 25 s each on 8 vCPUs (AMD EPYC).", "search for the saddle point, with the learned potential OrbMol-v2 (15 atoms): 227 s on 4 vCPUs (AMD EPYC).", "PBE0-D3(BJ) saddle search and vibrations, in the DFT code (15 atoms): 187 s on 8 vCPUs (Intel Xeon)."]}